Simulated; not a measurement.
{"formula": "Ni5Rh6Ir", "space_group": "Cmmm", "property": "orbital make-up of the electronic states", "method": {"name": "r²SCAN, with Löwdin's projections of the states", "program": "our DFT code", "known_error": "In our tests on 61 crystals, our DFT code and VASP agreed within 0.05 eV on a centre and 1 point on a share nine times in ten, but another choice of orbitals often changes a share by 10 to 60% of itself, and typically moves a centre by 0.1 eV, or by 0.3 for an early metal's d and 0.7 for a metal's p."}, "notes": ["Our DFT code projects the states on free atoms' orbitals, made orthogonal by Löwdin's method, and our own script averages over energy, so counts and shares are approximate.", "A shell's centre is the mean energy of the middle 80% of its filled states, over all its element's atoms, and its marks are the means around their 10% and 90% points. Its count includes its share of the bonds, so a formally empty shell has one too.", "Energies are from the Fermi level, and states are counted down to −12 eV. A shell may have gaps between its marks, so its centre is a mean and needn't be a level. Weight in a distant band can pull a mark far out, and the centre too.", "Densities of states are of both spins, and are converged to about 5%, except beside narrow peaks and in dips. Those at the Fermi level are averaged over about 0.1 eV, so beside a steep edge they take in its tail.", "The rest of the states lies in shells that aren't named, such as most elements' outer s, or in no orbital, as between the atoms. Most metals' empty p shells aren't projected on, so their neighbours' counts and shares take in part of that weight.", "These states are calculated without spin–orbit coupling, which would split Ir 5d.", "The remaining notes are on the crystal's structure and ground state.", "r²SCAN can give a metal moments that are too large, or that the real one lacks, and can choose the wrong order."], "structure": {"cell": {"a": 3.72, "b": 11.178, "c": 7.309}, "sites": [["Ni", "2a", 0, 0, 0], ["Ni", "4i", 0, 0.3353, 0], ["Ni", "4j", 0, 0.3331, 0.5], ["Rh", "4l", 0, 0.5, 0.2462], ["Rh", "8n", 0, 0.1683, 0.2472], ["Ir", "2d", 0, 0, 0.5]], "relaxed_in": "r²SCAN", "starting_structure": "a calculated one from the Alexandria database"}, "values": {"filled_shells": {"Ni 3d": {"electrons_per_atom": 8.7, "centre_eV": -2.26, "lower_mark_eV": -4.3, "upper_mark_eV": -0.7}, "Rh 4d": {"electrons_per_atom": 8.3, "centre_eV": -3.06, "lower_mark_eV": -5.5, "upper_mark_eV": -0.6}, "Ir 5d": {"electrons_per_atom": 7.8, "centre_eV": -3.75, "lower_mark_eV": -5.9, "upper_mark_eV": -0.8}}, "states_at_the_fermi_level_per_eV_per_atom": 1.11, "mean_states_per_eV_per_atom_in_ranges_from_the_fermi_level": {"−1.5 to 0 eV": 1.55, "−0.3 to 0 eV": 1.07, "0 to 0.3 eV": 1.28, "0 to 1.5 eV": 0.88}, "shares_at_the_fermi_level_percent": {"Rh 4d": 50, "Ni 3d": 36, "Ir 5d": 8, "the rest": 7}, "states_at_the_fermi_level_per_eV_per_atom_of_its_element": {"Ni 3d": 0.95, "Rh 4d": 1.1, "Ir 5d": 1.04}}, "ground_state": {"method": "r²SCAN", "program": "our DFT code", "energy_above_hull_meV_per_atom": 43, "magnetic_order": "ferromagnetic"}, "notes_on_the_results": {"notes": ["Within 1.5 eV of the Fermi level the density of states, per eV and atom and averaged over about 0.1 eV, is highest (1.96) at the lower end of that range. Within 1.5 eV of the Fermi level it is lowest (0.30) at the upper end of that range."]}, "run_times": {"this_property": ["Our DFT code, r²SCAN single point with density of states (12 atoms, 500 k-points, 3,249-point k-mesh for the density of states, spin-polarised): 2.5 min on 16 vCPUs (Intel Xeon)."]}}